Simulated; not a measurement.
{"reaction": "MoCl5(PH3) → MoCl5 + PH3", "what": "Loss of PH3 from pentachloro(phosphine)molybdenum as a neutral molecule, in the gas", "ligands": {"PH3": "phosphine"}, "about": "Each species is calculated as one uncharged molecule in vacuum, in its lowest form found, whatever its form in a real solid, liquid or vapour. Molecules are chosen to fill series, and some have never been made.", "series": ["Loss of PH3 from MCl5(PH3) as a neutral molecule, in the gas", "Loss of L from MoCl5L as a neutral molecule, in the gas"], "method": {"program": "The DFT code, in Gaussian basis sets, with all electrons and scalar relativity (X2C).", "structures": "Shapes, conformers and spins were searched with the learned potential OrbMol-v2. The lowest few of each spin were then relaxed in PBE0-D3(BJ), which also gave the harmonic vibrations. That used x2c-TZVPPall on C and H, and the energies' basis on other atoms.", "energies": "Single points on those structures, each with a search for lower electronic states, in x2c-TZVPPall (quadruple zeta from K on) with added diffuse functions, and with no counterpoise correction. Open shells are unrestricted, and so is a singlet where that lowers it. Each species has the spin that is lowest in ωB97M-V, which is the main method. ωB97M(2) is a double hybrid. Its second-order term can fail badly for a partly filled d shell, above all in the first row.", "CCSD(T)": "On restricted Hartree–Fock orbitals, in x2c-TZVPPall, plus MP2's change on going to x2c-QZVPPall with added diffuse functions. Hf to Hg instead have cc-pwCVTZ-PP and cc-pwCVQZ-PP, with core potentials. The valence is correlated, with any shells just under it, and the rest is frozen. It isn't extrapolated to a complete basis.", "thermal_terms": "An ideal gas at 1 bar, of rigid rotors with PBE0-D3(BJ)'s unscaled harmonic vibrations. The entropy of modes under about 100 cm⁻¹ is damped by Grimme's formula. Only one conformer counts, so entropies and free energies of floppy molecules are rough. All the methods share these terms, and the spin–orbit shift.", "charges_and_bond_orders": "Intrinsic charges and spin populations come from the DFT code's own form of intrinsic atomic orbitals, and bond orders are Wiberg–Mayer indices in similar orbitals.", "spin_orbit_coupling": "Its shift is that of self-consistent two-component PBE0, in a triple-zeta basis with spin–orbit core potentials on heavy atoms. A light degenerate radical has its first-order lowering instead, and a free F, Cl or Br atom has its hydride's shift plus that lowering (an atom's from the DFT code's built-in PBE atom)."}, "check_against_measurements": "On 25 measured binding enthalpies of neutral ligands (mostly CO on transition metals, and amines and ethers on group 13), ωB97M-V is off by a mean of 13 kJ/mol (12%), and misses the marks that were set beforehand. Its changes between like molecules are 52% off, and 23 of the 27 clear ones have the right sign. The other methods' mean errors are PBE0-D3(BJ) 14% (a miss), r²SCAN-D4 17% (a miss), ωB97M(2) 27% (a miss), CCSD(T) 9.9% on 18. CCSD(T)'s leaves out 2 cases with a free Cu atom or opposed spins, withheld by a rule made after this check showed that such values can be far off.", "check_of_the_search": "Of 139 random reactions that were searched again, with 2.5 times the effort and other random starts, 0 of 263 species and 2 of 32 saddles came out over 4 kJ/mol lower. The largest fall in a barrier was 41 kJ/mol (13%). The reaction enthalpies moved by a mean of 0.1 kJ/mol (0.04%). That leaves out 1 whose repeat hadn't ended.", "products_less_reactants": {"enthalpy_at_298_K_kJ_per_mol": {"ωB97M-V": 59.6, "PBE0-D3(BJ)": 68.1, "r²SCAN-D4": 56.6, "ωB97M(2)": 66.5, "CCSD(T)": 64.9}, "agreement": "The 5 values agree on its sign. They span 12 kJ/mol, or 19% of ωB97M-V's.", "its_parts_kJ_per_mol": {"ωB97M-V electronic energy": 68.7, "spin–orbit shift": -0.9, "PBE0-D3(BJ) zero-point energy": -9.8, "heating to 298 K": 1.7}, "PBE0-D3(BJ)_entropy_at_298_K_J_per_mol_K": 148, "ωB97M-V_Gibbs_energy_at_1_bar_kJ_per_mol": {"298 K": 16, "500 K": -15, "700 K": -46}, "D3(BJ)_dispersion's_part_of_PBE0's_value_kJ_per_mol": 20.3}, "the_broken_bond_in_PBE0-D3(BJ)": {"ligand": "PH3", "distances_Å": {"Mo–P": 2.585}, "bond_order": 0.5, "relaxed_force_constant_N_per_m": 94, "ligand's_intrinsic_charge_e": 0.33, "ligand's_Bader_charge_e": 0.25, "electronic_energy_to_part_the_unrelaxed_fragments_kJ_per_mol": 120, "their_relaxation_afterwards_kJ_per_mol": {"the rest": -31, "the ligand": -13}}, "ceilings_on_the_rate": {"method": "A rough ceiling, as no path was searched: the equilibrium constant, times the rate at which the two products would rejoin if every collision of hard spheres 5 Å across did so, and at most kT/h. A barrier to rejoining, a change of spin or the need to line up makes the real rate lower, perhaps by powers of ten. It's the forward rate alone, in the high-pressure limit, so a small molecule at a reactor's pressure can be far slower, and a surface far faster. The rates aren't checked against measurements, and an error of 10 kJ/mol changes one 8-fold at 300 °C. The methods share their entropies, whose error can be tenfold too, and isn't in the spread.", "200 °C": {"log10_of_the_rate_per_s": {"ωB97M-V": 11.1, "PBE0-D3(BJ)": 10.1, "r²SCAN-D4": 11.4, "ωB97M(2)": 10.3, "CCSD(T)": 10.5}, "spread_across_methods_in_powers_of_ten": 1.3, "in_ωB97M-V": {"set_by": "the products' parting", "ΔH_kJ_per_mol": 58, "log10_of_the_prefactor_of_exp(−ΔH/RT)_per_s": 17.5}}, "300 °C": {"log10_of_the_rate_per_s": {"ωB97M-V": 12.2, "PBE0-D3(BJ)": 11.4, "r²SCAN-D4": 12.5, "ωB97M(2)": 11.6, "CCSD(T)": 11.7}, "spread_across_methods_in_powers_of_ten": 1.0, "in_ωB97M-V": {"set_by": "the products' parting", "ΔH_kJ_per_mol": 57, "log10_of_the_prefactor_of_exp(−ΔH/RT)_per_s": 17.4}}, "400 °C": {"log10_of_the_rate_per_s": {"ωB97M-V": 13.0, "PBE0-D3(BJ)": 12.3, "r²SCAN-D4": 13.1, "ωB97M(2)": 12.5, "CCSD(T)": 12.6}, "spread_across_methods_in_powers_of_ten": 0.8, "at the cap that kT/h sets": ["r²SCAN-D4"], "in_ωB97M-V": {"set_by": "the products' parting", "ΔH_kJ_per_mol": 56, "log10_of_the_prefactor_of_exp(−ΔH/RT)_per_s": 17.3}}}, "species": [{"species": "MoCl5(PH3)", "name": "pentachloro(phosphine)molybdenum", "formula": "H3Cl5MoP", "spin": "doublet", "⟨S²⟩_in_ωB97M-V": 0.758, "starts_relaxed": {"by the learned potential": 32, "by DFT, until clearly higher": 1}, "in_PBE0-D3(BJ)": {"bonds_to_the_centre": [{"ligand": "Cl", "count": 2, "distances_Å": {"Mo–Cl": 2.318}, "bond_order": 0.82, "relaxed_force_constant_N_per_m": 151, "ligand's_intrinsic_charge_e": -0.33}, {"ligand": "Cl", "count": 2, "distances_Å": {"Mo–Cl": 2.295}, "bond_order": 0.88, "relaxed_force_constant_N_per_m": 187, "ligand's_intrinsic_charge_e": -0.3}, {"ligand": "Cl", "count": 1, "distances_Å": {"Mo–Cl": 2.225}, "bond_order": 1.0, "relaxed_force_constant_N_per_m": 264, "ligand's_intrinsic_charge_e": -0.2}, {"ligand": "PH3", "count": 1, "distances_Å": {"Mo–P": 2.585}, "bond_order": 0.5, "relaxed_force_constant_N_per_m": 94, "ligand's_intrinsic_charge_e": 0.33}], "angles_degrees": {"Cl–Mo–Cl": [87, 88, 90, 98, 99, 102, 103, 158, 159], "Cl–Mo–P": [76, 78, 82, 173]}, "centre's_charge_e": {"intrinsic": 1.14, "Bader": 2.06}, "centre's_intrinsic_spin_population": 0.93, "dipole_moment_D": 3.16, "highest_filled_level_eV": -7.38, "orbital_gap_eV": 2.59, "zero_point_energy_kJ_per_mol": 90.3, "entropy_at_298_K_J_per_mol_K": 463, "strongest_harmonic_infrared_bands_[cm⁻¹,km/mol]": [[366, 52], [377, 250], [423, 152], [983, 103], [2474, 19]], "atoms_Å": "Mo 0.000 0.000 0.000; Cl -0.954 0.460 2.062; Cl 0.179 -0.831 -2.132; Cl 0.374 -2.147 0.732; Cl 1.982 0.951 0.344; Cl -1.122 1.807 -0.909; P -2.413 -0.901 -0.216; H -2.869 -1.292 -1.489; H -3.410 0.007 0.173; H -2.740 -2.031 0.554"}}, {"species": "MoCl5", "name": "molybdenum pentachloride", "formula": "Cl5Mo", "spin": "doublet", "⟨S²⟩_in_ωB97M-V": 0.757, "starts_relaxed": {"by the learned potential": 16, "by DFT, until clearly higher": 6}, "in_PBE0-D3(BJ)": {"bonds_to_the_centre": [{"ligand": "Cl", "count": 2, "distances_Å": {"Mo–Cl": 2.229}, "bond_order": 1.02, "relaxed_force_constant_N_per_m": 234, "ligand's_intrinsic_charge_e": -0.21}, {"ligand": "Cl", "count": 2, "distances_Å": {"Mo–Cl": 2.291}, "bond_order": 0.89, "relaxed_force_constant_N_per_m": 210, "ligand's_intrinsic_charge_e": -0.31}, {"ligand": "Cl", "count": 1, "distances_Å": {"Mo–Cl": 2.205}, "bond_order": 1.07, "relaxed_force_constant_N_per_m": 226, "ligand's_intrinsic_charge_e": -0.17}], "angles_degrees": {"Cl–Mo–Cl": [89, 93, 119, 121, 174]}, "centre's_charge_e": {"intrinsic": 1.2, "Bader": 2.09}, "centre's_intrinsic_spin_population": 0.89, "dipole_moment_D": 0.82, "highest_filled_level_eV": -7.73, "orbital_gap_eV": 2.44, "zero_point_energy_kJ_per_mol": 17.7, "entropy_at_298_K_J_per_mol_K": 401, "strongest_harmonic_infrared_bands_[cm⁻¹,km/mol]": [[151, 13], [180, 4], [396, 198], [429, 148], [452, 115]], "atoms_Å": "Mo 0.000 0.000 0.000; Cl -1.721 0.029 -1.417; Cl -1.262 -1.284 1.418; Cl 0.102 1.559 1.590; Cl 1.571 -1.539 -0.168; Cl 1.106 1.438 -1.401"}}, {"species": "PH3", "name": "phosphine", "formula": "H3P", "smiles": "P", "spin": "singlet"}], "run_times": ["search over shapes, conformers and spins, with the learned potential OrbMol-v2, 3 runs (4 to 10 atoms): 8 to 32 s each on 4 vCPUs (AMD EPYC, Intel Xeon).", "PBE0-D3(BJ) relaxations and vibrations, in the DFT code (10 atoms): 475 s on 8 vCPUs (AMD EPYC).", "single points in four functionals, with PBE0's charges and bond orders, in the DFT code (10 atoms): 171 s on 8 vCPUs (AMD EPYC).", "PBE0-D3(BJ) relaxations and vibrations, in the DFT code, 2 runs (4 to 6 atoms): 8 to 1,957 s each on 4 vCPUs (AMD EPYC).", "single points in four functionals, with PBE0's charges and bond orders, in the DFT code, 2 runs (4 to 6 atoms): 8 to 144 s each on 4 vCPUs (AMD EPYC).", "PBE0 single points without and with spin–orbit coupling, in the DFT code, 3 runs (4 to 10 atoms): 3 to 172 s each on 4 vCPUs (AMD EPYC).", "CCSD(T) in a triple-zeta basis, and MP2 in a quadruple-zeta one, in the DFT code, in which at least one calculation stopped for want of memory (10 atoms): 382 s on 16 vCPUs (AMD EPYC).", "CCSD(T) in a triple-zeta basis, and MP2 in a quadruple-zeta one, in the DFT code (10 atoms): 1,183 s on 32 vCPUs (AMD EPYC).", "CCSD(T) in a triple-zeta basis, and MP2 in a quadruple-zeta one, in the DFT code (6 atoms): 484 s on 16 vCPUs (AMD EPYC).", "CCSD(T) in a triple-zeta basis, and MP2 in a quadruple-zeta one, in the DFT code (4 atoms): 4 s on 4 vCPUs (AMD EPYC).", "PBE0-D3(BJ) single points of the two unrelaxed fragments, in the DFT code (6 atoms): 19 s on 4 vCPUs (AMD EPYC)."]}